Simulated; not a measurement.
{"formula": "K2Zn2Be2Si3O11", "space_group": "Imma", "property": "infrared spectrum", "method": {"name": "r²SCAN, from the harmonic vibrations at Γ and the Born charges", "program": "dft", "known_error": "In our tests of r²SCAN on 200 measured infrared and Raman lines of 41 crystals, half of the frequencies were within 1.6% and nine in ten within 7%, soft ones worst, but no intensity was compared with a measurement."}, "notes": ["By symmetry, the optical modes are 17Ag + 11B1g + 15B2g + 17B3g, seen in Raman spectra alone; 18B1u + 16B2u + 14B3u, seen in infrared spectra alone; and 9Au, seen in neither.", "Only a few kinds of bond are examined in naming a mode's motion, so it may also stretch others.", "The lines are at their harmonic, transverse frequencies. Stability away from Γ wasn't calculated. Intensities are areas, averaged over directions and for a mole of the formula as it's written. A relative one has the largest as 100, and is null where symmetry forbids the line. Brackets give the direction of the field that is absorbed. Only the main shares of the kinetic energy are given.", "The remaining notes are on the crystal's structure and ground state.", "The gap in r²SCAN is typically 20 to 30% too narrow, by our tests."], "caution": "Some of these results are doubtful; see the notes after them.", "values": {"infrared_active_lines": 48, "strongest_line_cm-1": 898, "its_intensity_km_per_mol": 1300, "total_intensity_km_per_mol": 13219, "highest_polar_longitudinal_frequency_cm-1": 1145, "lines": [{"frequency_cm-1": 50, "symmetry": "B2g", "relative_intensity": null, "raman_active": true, "kinetic_energy": "O 64%, K 32%"}, {"frequency_cm-1": 66, "symmetry": "B3g", "relative_intensity": null, "raman_active": true, "kinetic_energy": "K 46%, O 33%"}, {"frequency_cm-1": 79, "symmetry": "B1g", "relative_intensity": null, "raman_active": true, "kinetic_energy": "Zn 61%, O 37%"}, {"frequency_cm-1": 86, "symmetry": "B2u (∥ b)", "relative_intensity": 4, "raman_active": false, "kinetic_energy": "K 85%"}, {"frequency_cm-1": 94, "symmetry": "B3u (∥ a)", "relative_intensity": 0, "raman_active": false, "kinetic_energy": "Zn 45%, O 28%, K 25%"}, {"frequency_cm-1": 96, "symmetry": "B2g", "relative_intensity": null, "raman_active": true, "kinetic_energy": "K 63%, O 29%"}, {"frequency_cm-1": 107, "symmetry": "B3g", "relative_intensity": null, "raman_active": true, "kinetic_energy": "K 79%, Zn 18%"}, {"frequency_cm-1": 108, "symmetry": "B1g", "relative_intensity": null, "raman_active": true, "kinetic_energy": "Zn 79%, O 20%"}, {"frequency_cm-1": 112, "symmetry": "B2u (∥ b)", "relative_intensity": 4, "raman_active": false, "kinetic_energy": "K 82%"}, {"frequency_cm-1": 115, "symmetry": "Au", "relative_intensity": null, "raman_active": false, "kinetic_energy": "Zn 85%"}, {"frequency_cm-1": 116, "symmetry": "B3u (∥ a)", "relative_intensity": 2, "raman_active": false, "kinetic_energy": "K 81%"}, {"frequency_cm-1": 118, "symmetry": "B3g", "relative_intensity": null, "raman_active": true, "kinetic_energy": "K 61%, O 30%"}, {"frequency_cm-1": 118, "symmetry": "B1u (∥ c)", "relative_intensity": 0, "raman_active": false, "kinetic_energy": "K 57%, O 22%"}, {"frequency_cm-1": 121, "symmetry": "Ag", "relative_intensity": null, "raman_active": true, "kinetic_energy": "K 52%, O 42%"}, {"frequency_cm-1": 122, "symmetry": "B3u (∥ a)", "relative_intensity": 0, "raman_active": false, "kinetic_energy": "Zn 38%, K 36%, O 26%"}, {"frequency_cm-1": 127, "symmetry": "B3g", "relative_intensity": null, "raman_active": true, "kinetic_energy": "Zn 60%, O 24%"}, {"frequency_cm-1": 127, "symmetry": "B1g", "relative_intensity": null, "raman_active": true, "kinetic_energy": "O 69%, Zn 22%"}, {"frequency_cm-1": 134, "symmetry": "B2u (∥ b)", "relative_intensity": 0, "raman_active": false, "kinetic_energy": "O 63%, Si 18%"}, {"frequency_cm-1": 137, "symmetry": "B2g", "relative_intensity": null, "raman_active": true, "kinetic_energy": "K 63%, O 34%"}, {"frequency_cm-1": 139, "symmetry": "Ag", "relative_intensity": null, "raman_active": true, "kinetic_energy": "K 90%"}, {"frequency_cm-1": 145, "symmetry": "B3u (∥ a)", "relative_intensity": 6, "raman_active": false, "kinetic_energy": "Zn 42%, O 27%, K 18%"}, {"frequency_cm-1": 147, "symmetry": "B2g", "relative_intensity": null, "raman_active": true, "kinetic_energy": "O 76%"}, {"frequency_cm-1": 155, "symmetry": "B1u (∥ c)", "relative_intensity": 9, "raman_active": false, "kinetic_energy": "K 65%, O 25%"}, {"frequency_cm-1": 155, "symmetry": "B1u (∥ c)", "relative_intensity": 13, "raman_active": false, "kinetic_energy": "Zn 35%, O 30%, K 21%"}, {"frequency_cm-1": 161, "symmetry": "Ag", "relative_intensity": null, "raman_active": true, "kinetic_energy": "O 47%, K 44%"}, {"frequency_cm-1": 164, "symmetry": "B2u (∥ b)", "relative_intensity": 10, "raman_active": false, "kinetic_energy": "O 50%, Zn 34%"}, {"frequency_cm-1": 164, "symmetry": "B3g", "relative_intensity": null, "raman_active": true, "kinetic_energy": "O 50%, Zn 32%, Si 15%"}, {"frequency_cm-1": 169, "symmetry": "B1u (∥ c)", "relative_intensity": 0, "raman_active": false, "kinetic_energy": "O 58%, K 28%"}, {"frequency_cm-1": 173, "symmetry": "Au", "relative_intensity": null, "raman_active": false, "kinetic_energy": "O 70%, Si 20%"}, {"frequency_cm-1": 185, "symmetry": "B2g", "relative_intensity": null, "raman_active": true, "kinetic_energy": "Zn 76%"}, {"frequency_cm-1": 200, "symmetry": "Ag", "relative_intensity": null, "raman_active": true, "kinetic_energy": "Zn 60%, O 21%"}, {"frequency_cm-1": 215, "symmetry": "B1g", "relative_intensity": null, "raman_active": true, "kinetic_energy": "O 78%, Zn 18%"}, {"frequency_cm-1": 225, "symmetry": "B2g", "relative_intensity": null, "raman_active": true, "kinetic_energy": "O 50%, Si 25%, K 19%"}, {"frequency_cm-1": 226, "symmetry": "Au", "relative_intensity": null, "raman_active": false, "kinetic_energy": "O 92%"}, {"frequency_cm-1": 228, "symmetry": "B1u (∥ c)", "relative_intensity": 1, "raman_active": false, "kinetic_energy": "Zn 61%, O 22%"}, {"frequency_cm-1": 233, "symmetry": "B3u (∥ a)", "relative_intensity": 5, "raman_active": false, "kinetic_energy": "O 69%, Zn 18%"}, {"frequency_cm-1": 246, "symmetry": "B2u (∥ b)", "relative_intensity": 1, "raman_active": false, "kinetic_energy": "O 64%, Si 33%"}, {"frequency_cm-1": 252, "symmetry": "B3u (∥ a)", "relative_intensity": 3, "raman_active": false, "kinetic_energy": "O 65%, K 20%"}, {"frequency_cm-1": 253, "symmetry": "Ag", "relative_intensity": null, "raman_active": true, "kinetic_energy": "O 66%, Si 31%"}, {"frequency_cm-1": 256, "symmetry": "B3g", "relative_intensity": null, "raman_active": true, "kinetic_energy": "O 44%, Zn 42%"}, {"frequency_cm-1": 260, "symmetry": "B2g", "relative_intensity": null, "raman_active": true, "kinetic_energy": "O 70%, Si 15%"}, {"frequency_cm-1": 280, "symmetry": "B2u (∥ b)", "relative_intensity": 5, "raman_active": false, "kinetic_energy": "O 75%, Zn 16%"}, {"frequency_cm-1": 286, "symmetry": "B1u (∥ c)", "relative_intensity": 4, "raman_active": false, "kinetic_energy": "O 63%, Si 20%, Zn 16%"}, {"frequency_cm-1": 293, "symmetry": "B3g", "relative_intensity": null, "raman_active": true, "kinetic_energy": "O 80%"}, {"frequency_cm-1": 293, "symmetry": "B3u (∥ a)", "relative_intensity": 0, "raman_active": false, "kinetic_energy": "O 95%"}, {"frequency_cm-1": 311, "symmetry": "Ag", "relative_intensity": null, "raman_active": true, "kinetic_energy": "O 68%, Zn 19%"}, {"frequency_cm-1": 319, "symmetry": "B2u (∥ b)", "relative_intensity": 0, "raman_active": false, "kinetic_energy": "O 82%"}, {"frequency_cm-1": 335, "symmetry": "B1u (∥ c)", "relative_intensity": 0, "raman_active": false, "kinetic_energy": "O 84%"}, {"frequency_cm-1": 340, "symmetry": "Ag", "relative_intensity": null, "raman_active": true, "kinetic_energy": "O 82%"}, {"frequency_cm-1": 343, "symmetry": "B1g", "relative_intensity": null, "raman_active": true, "kinetic_energy": "Si 39%, O 36%, Be 17%"}, {"frequency_cm-1": 352, "symmetry": "B3u (∥ a)", "relative_intensity": 2, "raman_active": false, "kinetic_energy": "O 81%"}, {"frequency_cm-1": 353, "symmetry": "B3g", "relative_intensity": null, "raman_active": true, "kinetic_energy": "O 59%, Si 34%"}, {"frequency_cm-1": 353, "symmetry": "Au", "relative_intensity": null, "raman_active": false, "kinetic_energy": "O 88%"}, {"frequency_cm-1": 382, "symmetry": "B1g", "relative_intensity": null, "raman_active": true, "kinetic_energy": "O 96%"}, {"frequency_cm-1": 390, "symmetry": "B1u (∥ c)", "relative_intensity": 1, "raman_active": false, "kinetic_energy": "O 81%"}, {"frequency_cm-1": 392, "symmetry": "B2g", "relative_intensity": null, "raman_active": true, "kinetic_energy": "O 79%"}, {"frequency_cm-1": 400, "symmetry": "B3g", "relative_intensity": null, "raman_active": true, "kinetic_energy": "O 75%, Si 22%"}, {"frequency_cm-1": 410, "symmetry": "B1u (∥ c)", "relative_intensity": 15, "raman_active": false, "kinetic_energy": "O 90%"}, {"frequency_cm-1": 428, "symmetry": "B2g", "relative_intensity": null, "raman_active": true, "kinetic_energy": "O 70%"}, {"frequency_cm-1": 429, "symmetry": "Au", "relative_intensity": null, "raman_active": false, "kinetic_energy": "O 80%"}, {"frequency_cm-1": 431, "symmetry": "Ag", "relative_intensity": null, "raman_active": true, "kinetic_energy": "O 93%"}, {"frequency_cm-1": 436, "symmetry": "B2u (∥ b)", "relative_intensity": 35, "raman_active": false, "kinetic_energy": "O 60%, Si 39%"}, {"frequency_cm-1": 453, "symmetry": "B3g", "relative_intensity": null, "raman_active": true, "kinetic_energy": "O 55%, Si 35%"}, {"frequency_cm-1": 453, "symmetry": "B1u (∥ c)", "relative_intensity": 18, "raman_active": false, "kinetic_energy": "O 63%, Si 21%"}, {"frequency_cm-1": 459, "symmetry": "B2u (∥ b)", "relative_intensity": 0, "raman_active": false, "kinetic_energy": "O 62%, Si 36%"}, {"frequency_cm-1": 461, "symmetry": "Ag", "relative_intensity": null, "raman_active": true, "kinetic_energy": "O 97%"}, {"frequency_cm-1": 461, "symmetry": "B3u (∥ a)", "relative_intensity": 11, "raman_active": false, "kinetic_energy": "O 60%, Si 19%, Be 16%"}, {"frequency_cm-1": 469, "symmetry": "B3g", "relative_intensity": null, "raman_active": true, "kinetic_energy": "O 71%, Si 21%"}, {"frequency_cm-1": 495, "symmetry": "B1g", "relative_intensity": null, "raman_active": true, "kinetic_energy": "O 95%"}, {"frequency_cm-1": 501, "symmetry": "Ag", "relative_intensity": null, "raman_active": true, "kinetic_energy": "O 58%, Si 37%"}, {"frequency_cm-1": 503, "symmetry": "B2u (∥ b)", "relative_intensity": 65, "raman_active": false, "kinetic_energy": "O 70%, Be 19%"}, {"frequency_cm-1": 512, "symmetry": "B1g", "relative_intensity": null, "raman_active": true, "kinetic_energy": "Be 90%"}, {"frequency_cm-1": 512, "symmetry": "B2g", "relative_intensity": null, "raman_active": true, "kinetic_energy": "Be 92%", "motion": "stretches Be–O"}, {"frequency_cm-1": 515, "symmetry": "Au", "relative_intensity": null, "raman_active": false, "kinetic_energy": "O 78%, Si 21%"}, {"frequency_cm-1": 525, "symmetry": "Ag", "relative_intensity": null, "raman_active": true, "kinetic_energy": "O 69%, Si 30%"}, {"frequency_cm-1": 526, "symmetry": "B1u (∥ c)", "relative_intensity": 14, "raman_active": false, "kinetic_energy": "O 63%, Si 30%"}, {"frequency_cm-1": 539, "symmetry": "B3u (∥ a)", "relative_intensity": 21, "raman_active": false, "kinetic_energy": "O 73%"}, {"frequency_cm-1": 552, "symmetry": "B3g", "relative_intensity": null, "raman_active": true, "kinetic_energy": "O 66%, Si 32%"}, {"frequency_cm-1": 563, "symmetry": "B1g", "relative_intensity": null, "raman_active": true, "kinetic_energy": "O 83%"}, {"frequency_cm-1": 582, "symmetry": "B2g", "relative_intensity": null, "raman_active": true, "kinetic_energy": "O 79%, Si 16%"}, {"frequency_cm-1": 595, "symmetry": "B3u (∥ a)", "relative_intensity": 93, "raman_active": false, "kinetic_energy": "O 75%, Si 22%"}, {"frequency_cm-1": 597, "symmetry": "Au", "relative_intensity": null, "raman_active": false, "kinetic_energy": "O 80%, Be 17%"}, {"frequency_cm-1": 600, "symmetry": "B2g", "relative_intensity": null, "raman_active": true, "kinetic_energy": "O 85%"}, {"frequency_cm-1": 627, "symmetry": "B1u (∥ c)", "relative_intensity": 43, "raman_active": false, "kinetic_energy": "O 42%, Si 32%, Be 26%"}, {"frequency_cm-1": 657, "symmetry": "Ag", "relative_intensity": null, "raman_active": true, "kinetic_energy": "O 46%, Si 35%, Be 19%"}, {"frequency_cm-1": 676, "symmetry": "B1u (∥ c)", "relative_intensity": 1, "raman_active": false, "kinetic_energy": "Be 51%, O 39%"}, {"frequency_cm-1": 705, "symmetry": "B2u (∥ b)", "relative_intensity": 28, "raman_active": false, "kinetic_energy": "Be 69%, O 24%", "motion": "stretches Be–O"}, {"frequency_cm-1": 709, "symmetry": "Au", "relative_intensity": null, "raman_active": false, "kinetic_energy": "Be 58%, O 32%", "motion": "stretches Be–O"}, {"frequency_cm-1": 725, "symmetry": "B3u (∥ a)", "relative_intensity": 48, "raman_active": false, "kinetic_energy": "Be 58%, O 33%", "motion": "stretches Be–O"}, {"frequency_cm-1": 745, "symmetry": "B2u (∥ b)", "relative_intensity": 0, "raman_active": false, "kinetic_energy": "Be 62%, O 32%"}, {"frequency_cm-1": 759, "symmetry": "B3g", "relative_intensity": null, "raman_active": true, "kinetic_energy": "Be 74%, O 22%", "motion": "stretches Be–O"}, {"frequency_cm-1": 782, "symmetry": "B1g", "relative_intensity": null, "raman_active": true, "kinetic_energy": "Be 71%, Si 17%", "motion": "stretches Be–O"}, {"frequency_cm-1": 790, "symmetry": "Ag", "relative_intensity": null, "raman_active": true, "kinetic_energy": "Be 52%, Si 26%, O 23%"}, {"frequency_cm-1": 792, "symmetry": "B1u (∥ c)", "relative_intensity": 16, "raman_active": false, "kinetic_energy": "Be 44%, Si 32%, O 23%"}, {"frequency_cm-1": 799, "symmetry": "B2g", "relative_intensity": null, "raman_active": true, "kinetic_energy": "Be 66%, Si 17%, O 16%", "motion": "stretches Be–O"}, {"frequency_cm-1": 863, "symmetry": "B3g", "relative_intensity": null, "raman_active": true, "kinetic_energy": "O 62%, Si 29%", "motion": "stretches Si–O"}, {"frequency_cm-1": 873, "symmetry": "B2u (∥ b)", "relative_intensity": 78, "raman_active": false, "kinetic_energy": "O 59%, Si 32%", "motion": "stretches Si–O"}, {"frequency_cm-1": 888, "symmetry": "B3u (∥ a)", "relative_intensity": 62, "raman_active": false, "kinetic_energy": "O 56%, Si 44%", "motion": "stretches Si–O"}, {"frequency_cm-1": 898, "symmetry": "B1u (∥ c)", "relative_intensity": 100, "raman_active": false, "kinetic_energy": "O 55%, Si 42%", "motion": "stretches Si–O"}, {"frequency_cm-1": 901, "symmetry": "Ag", "relative_intensity": null, "raman_active": true, "kinetic_energy": "O 50%, Si 38%", "motion": "stretches Si–O"}, {"frequency_cm-1": 911, "symmetry": "B1u (∥ c)", "relative_intensity": 0, "raman_active": false, "kinetic_energy": "O 50%, Si 37%", "motion": "stretches Si–O"}, {"frequency_cm-1": 921, "symmetry": "B2u (∥ b)", "relative_intensity": 47, "raman_active": false, "kinetic_energy": "O 55%, Si 44%", "motion": "stretches Si–O"}, {"frequency_cm-1": 924, "symmetry": "Ag", "relative_intensity": null, "raman_active": true, "kinetic_energy": "O 86%", "motion": "stretches Si–O"}, {"frequency_cm-1": 928, "symmetry": "B1u (∥ c)", "relative_intensity": 6, "raman_active": false, "kinetic_energy": "O 83%", "motion": "stretches Si–O and Be–O"}, {"frequency_cm-1": 951, "symmetry": "B2g", "relative_intensity": null, "raman_active": true, "kinetic_energy": "O 61%, Si 39%", "motion": "stretches Si–O"}, {"frequency_cm-1": 973, "symmetry": "B3g", "relative_intensity": null, "raman_active": true, "kinetic_energy": "O 71%, Si 29%", "motion": "stretches Si–O"}, {"frequency_cm-1": 984, "symmetry": "B2u (∥ b)", "relative_intensity": 52, "raman_active": false, "kinetic_energy": "O 72%, Si 27%", "motion": "stretches Si–O"}, {"frequency_cm-1": 1000, "symmetry": "Ag", "relative_intensity": null, "raman_active": true, "kinetic_energy": "O 75%, Si 22%", "motion": "stretches Si–O"}, {"frequency_cm-1": 1020, "symmetry": "B3g", "relative_intensity": null, "raman_active": true, "kinetic_energy": "O 84%", "motion": "stretches Si–O"}, {"frequency_cm-1": 1040, "symmetry": "B1g", "relative_intensity": null, "raman_active": true, "kinetic_energy": "O 65%, Si 33%", "motion": "stretches Si–O"}, {"frequency_cm-1": 1042, "symmetry": "B2g", "relative_intensity": null, "raman_active": true, "kinetic_energy": "O 64%, Si 33%", "motion": "stretches Si–O"}, {"frequency_cm-1": 1056, "symmetry": "B1u (∥ c)", "relative_intensity": 92, "raman_active": false, "kinetic_energy": "O 72%, Be 15%", "motion": "stretches Be–O and Si–O"}, {"frequency_cm-1": 1057, "symmetry": "B2u (∥ b)", "relative_intensity": 5, "raman_active": false, "kinetic_energy": "O 79%", "motion": "stretches Si–O and Be–O"}, {"frequency_cm-1": 1079, "symmetry": "Au", "relative_intensity": null, "raman_active": false, "kinetic_energy": "O 66%, Si 34%", "motion": "stretches Si–O"}, {"frequency_cm-1": 1084, "symmetry": "B3u (∥ a)", "relative_intensity": 93, "raman_active": false, "kinetic_energy": "O 65%, Si 35%", "motion": "stretches Si–O"}, {"frequency_cm-1": 1100, "symmetry": "B3g", "relative_intensity": null, "raman_active": true, "kinetic_energy": "O 70%, Si 25%", "motion": "stretches Si–O"}, {"frequency_cm-1": 1101, "symmetry": "Ag", "relative_intensity": null, "raman_active": true, "kinetic_energy": "O 72%, Si 21%", "motion": "stretches Si–O"}]}, "structure": {"cell": {"a": 6.754, "b": 9.63, "c": 14.974}, "sites": [["K", "4e", 0, 0.25, 0.0507], ["K", "4e", 0, 0.25, 0.6377], ["Zn", "8g", 0.25, 0.0995, 0.25], ["Be", "8f", 0.3255, 0, 0], ["Si", "4e", 0, 0.25, 0.4022], ["Si", "8h", 0, 0.0901, 0.8657], ["O", "4e", 0, 0.25, 0.8259], ["O", "8h", 0, 0.0092, 0.2243], ["O", "8h", 0, 0.1115, 0.464], ["O", "8i", 0.1974, 0.25, 0.3391], ["O", "16j", 0.1995, 0.0652, 0.9209]], "relaxed_in": "r²SCAN", "starting_structure": "a measured one from the Crystallography Open Database"}, "ground_state": {"method": "r²SCAN", "program": "dft", "energy_above_hull_meV_per_atom": 0, "magnetic_order": "none"}, "notes_on_the_results": {"notes": ["The second strongest line, at 595 cm⁻¹, is 93% as strong as the strongest, so a small error could make them change places.", "The Born charges, as means over directions and each element's atoms, are 1.20 for K, 2.04 for Zn, 2.00 for Be, 3.05 for Si and −1.79 for O. A line's dipole needn't follow from the mean Born charges, since their principal values run from −3.02 to −1.05 for O."]}, "run_times": {"this_property": ["r²SCAN DFPT Γ-point phonons, permittivity and Born charges with their ground state (40 atoms, 24 k-points, further k-points of its own for the field's response): 58 s on 16 vCPUs (AMD EPYC)."]}}